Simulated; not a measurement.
{"formula": "Y3In", "space_group": "P6_3/mmc", "property": "optical response and colour of a metal", "method": {"name": "r²SCAN", "program": "dft", "known_error": "In our tests on 21 metals, its reflectance near 633 nm missed the measured one by 4 percentage points in the median, but by 19 to 28 in copper, TiN and AuAl₂, and in an earlier test by 38 in VN."}, "notes": ["The spectrum is that of independent particles, without local fields or spin–orbit coupling. The free electrons' damping isn't calculated, but taken as 0.1 eV. The transitions between bands are smeared by 0.1 eV, and their lifetimes, which would smooth peaks and dips, are left out.", "A reflectance is a flat surface's at normal incidence, and the colour is that of its mirror reflection in daylight. They and ε are means over polarisations. The film is free-standing and has that mean ε, and the sunlight is AM1.5G. The sphere is far smaller than the wavelength, and a value for a range is a mean over photon energy.", "These are the figures of the magnetic order that is given, and can change much with that order. The plasma energy and colour can be far off if the moments are false.", "The lowest plasmon is taken as the first energy at which ε₁ rises through zero with an ε₂ under 2, or under 5 if that zero is sharp. The strongest peak of energy loss can lie far higher. Over 8 eV ε₁ often grazes zero, so the plasmon can be many eV wide, and another zero could have counted. Its energy hasn't been tested against measurement.", "The remaining notes are on the crystal's structure and ground state.", "r²SCAN can give a metal moments that are too large, or that the real one lacks, and can choose the wrong order."], "caution": "The crystal's structure or ground state is in some doubt; see the notes after the results.", "values": {"unscreened_plasma_energy_of_free_electrons_eV": 2.3, "least_unscreened_plasma_energy_over_polarisations_eV": 2.24, "polarisation_of_plasmon_and_onset": "none, as they are those of the mean ε", "lowest_plasmon_eV": 12.31, "interband_onset_eV": null, "reflectance_percent": {"450 nm": 42, "550 nm": 48, "633 nm": 52, "650 nm": 52}, "permittivity_at_633_nm": {"ε1": -1.3, "ε2": 16}, "interband_ε2": {"0.5 eV": 41, "0.75 eV": 28, "1 eV": 32, "1.25 eV": 27, "1.5 eV": 23, "2 eV": 16, "3 eV": 9.7, "5 eV": 7.5}, "plasmonic_quality_−ε1/ε2_at_633_nm": 0.08, "colour_CIELAB": {"L*": 75, "a*": 1, "b*": 6, "C*": 6}, "sunlight_absorbed_by_an_opaque_piece_percent": 47, "daylight_through_a_10_nm_film_percent": 32, "width_of_hyperbolic_range_eV": 0.0, "absorption_of_a_small_sphere_in_water_um2_per_um3": {"400 to 700 nm": 21, "700 to 1350 nm": 5.7}, "mean_interband_ε2_from_800_to_2500_nm": 29}, "structure": {"cell": {"a": 6.908, "c": 5.647}, "sites": [["Y", "6h", 0.8287, 0.6574, 0.25], ["In", "2c", "1/3", "2/3", 0.25]], "relaxed_in": "r²SCAN", "starting_structure": "a calculated one from the Materials Project"}, "ground_state": {"method": "r²SCAN", "program": "dft", "energy_above_hull_meV_per_atom": 20, "magnetic_order": "ferromagnetic"}, "notes_on_the_results": {"notes": ["The free electrons' plasma energy is 2.30 eV (2.2 across c and 2.4 along c). The mean ε₁ first rises through zero at 0.59 eV, but with an ε₂ of 36 that is too damped to count as a plasmon. The lowest zero that is sharp, or has little loss, is the plasmon at 12.31 eV.", "Up to 8 eV, the mean ε₂ of the transitions between bands has a local peak of 9.4 at 4.6 eV. It is already over 1 at 0.3 eV, the lowest energy that is looked at, so no onset is given. A clear window, in which it stays under 1 just above the plasmon, is looked for only where the plasmon lies under 5 eV.", "At 633 nm, depending on the polarisation, it reflects 51% across c and 54% along c, a contrast of 3 points.", "The absorption of a small sphere of it in water has no strong, clear peak between 0.5 and 5 eV, but rises to 70 μm² per μm³ by 5 eV. The sphere's plasmon needs ε₁ near −3.5 and a small ε₂.", "From 2.65 eV to 3.46 eV, ε₁ is negative for one polarisation and positive for another, and that is the widest of several such stretches. But to count as hyperbolic it has to be larger in size than ε₂ in both, and no such range is 0.05 eV wide. Within that stretch it comes nearest at 3.17 eV, where ε is 1.6 + 10i across c and −1.4 + 8.8i along c.", "The remaining notes are on the crystal's structure and ground state.", "Learned potentials relaxed some other structures of this formula and put them higher, and DFT didn't calculate them, so one may still be lower."]}, "run_times": {"this_property": ["r²SCAN single point with independent-particle optics (8 atoms, 576 k-points, 144 bands, k·p interpolation between the k-points, spin-polarised): 3.0 min on 4 vCPUs (AMD EPYC)."]}}